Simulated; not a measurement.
{"series": "A molecule breaks one of a surface atom's bonds (the etchant: HF; the proton's relay: none; the surface: amorphous Si₃N₄ with 4.3 NH₂ and 4.3 NH per nm²; the site: 2; the bond: to *NH (a back bond); the atom's bonds to the solid: 3)", "what_changes": "the atom's end groups", "about": "These values are gathered from the members' own records, and the series may have further members that aren't given here. A pair of members is compared in the methods that have both. The methods disagree on it if two put it in opposite orders, each by more than any stated margin, and it's otherwise too close to tell if one is within that margin. Signs are counted likewise. A percentage is null where the mean size is within the margin. Agreement between methods doesn't show that they're right.", "quantities": [{"quantity": "the adsorption energy, in eV", "methods_and_checks": ["Plane-wave PAW DFT on slabs in VASP 6.6.1, with no zero-point terms. A learned potential proposed the structures, r²SCAN+rVV10 converged them, and any other method is a single point on those. Where 17 saddles from the same search were set against experiments, mostly for small molecules on silicon and metals, r²SCAN+rVV10's energy from the gas was off by 0.38 eV on average (70% of their mean size), and too low in 16. Against seven measured activation energies of eliminations from silanes, halodisilanes and germanes in the gas, r²SCAN+rVV10 with zero-point terms was off by 0.18 eV on average (8%), and missed our mark on the changes between like reactions (0.28 eV off, or about 100% of their mean size). On those molecules ωB97M-V (7%) and CCSD(T) (5%) met our marks. The highest step of one atom's removal didn't predict the measured activation energies of eight whole etches of Si and SiO₂, and missed our mark. Three of those, all by halogens or their atoms, had a stage for which no path to a stable product was found, and the other five were off by 0.8 eV on average (about 80%). These checks, and any counts of repeated searches, are from calculations in our DFT code, another code. The quickest 26 of 28 steps that were searched afresh in both codes had the same sort of outcome, though in one a search found only a part of the path. Their r²SCAN+rVV10 barriers and other energies differed by a mean 0.018 eV (under 2%), and by at most 0.05 eV but for two reaction energies (0.13 and 0.28 eV), whose searches probably found different products. The other 2 weren't compared. RPBE has no dispersion term, so can put a state that dispersion binds, as it does a large adsorbed molecule, far too high. The methods' agreement is therefore also counted without it."], "members": [{"member": "(NH₂)", "note": "Its own record lists a doubt. The bond may stay as a dative one, so this is an addition across it.", "r²SCAN+rVV10": -0.95, "HSE06-D3(BJ)": -0.9, "rev-vdW-DF2": -0.9, "RPBE": -0.57}, {"member": "F", "note": "Its own record lists a doubt. In its adsorbed complex a proton is shared or has passed to a base.", "r²SCAN+rVV10": -0.78, "HSE06-D3(BJ)": -0.71, "rev-vdW-DF2": -0.78, "RPBE": -0.4}], "agreement": {"margin": 0.03, "all methods but RPBE": {"on_each_member's_sign": {"agree": 2, "disagree": 0}, "on_each_pair's_order": {"agree": 1, "disagree": 0}}, "all methods": {"on_each_member's_sign": {"agree": 2, "disagree": 0}, "on_each_pair's_order": {"agree": 1, "disagree": 0}}, "HSE06-D3(BJ) against r²SCAN+rVV10": {"on_each_member's_sign": {"agree": 2, "disagree": 0}, "on_each_pair's_order": {"agree": 1, "disagree": 0}, "mean_difference": 0.06, "mean_absolute_difference_as_percent_of_the_mean_size": 6.9, "mean_absolute_difference_in_changes_between_members_as_percent_of_their_mean_size": 11.8}, "rev-vdW-DF2 against r²SCAN+rVV10": {"on_each_member's_sign": {"agree": 2, "disagree": 0}, "on_each_pair's_order": {"agree": 1, "disagree": 0}, "mean_difference": 0.025, "mean_absolute_difference_as_percent_of_the_mean_size": 2.9, "mean_absolute_difference_in_changes_between_members_as_percent_of_their_mean_size": 29.4}, "RPBE against r²SCAN+rVV10": {"on_each_member's_sign": {"agree": 2, "disagree": 0}, "on_each_pair's_order": {"agree": 1, "disagree": 0}, "mean_difference": 0.38, "mean_absolute_difference_as_percent_of_the_mean_size": 43.9, "mean_absolute_difference_in_changes_between_members_as_percent_of_their_mean_size": 0.0}}}]}